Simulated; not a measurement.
{"formula": "CuPt3O8", "space_group": "R-3m", "property": "band gap", "method": {"name": "HSE06, without phonons or spin–orbit coupling", "program": "dft", "known_error": "In our tests HSE06 left no gap in two magnets that are measured to have one of about 1 eV or more."}, "notes": ["The calculation keeps the crystal's symmetry, so it could miss a gap that needs orbitals or charges to order, or atoms to pair.", "Spin–orbit coupling, which is left out, can open a gap in a partly filled 4d or 5d shell.", "The remaining notes are on the crystal's structure and ground state.", "r²SCAN binds monovalent Cu in oxides too weakly against divalent Cu and the metal, by about 0.1 eV for each Cu atom in our test against measurement. So it makes Cu₂O unstable against CuO and Cu, though the real one is stable.", "The ground state's two gaps alone don't show whether spin–orbit coupling has inverted the bands.", "Without a U, r²SCAN+rVV10 can turn an insulating oxide or halide with moments into a metal.", "r²SCAN+rVV10 can give a metal moments that are too large, or that the real one lacks, and can choose the wrong order."], "values": {"band_gap_eV": 0.0}, "structure": {"cell": {"a": 6.148, "c": 12.673}, "sites": [["Cu", "3a", 0, 0, 0], ["Pt", "9e", 0.5, 0, 0], ["O", "6c", 0, 0, 0.257], ["O", "18h", 0.1643, 0.8357, 0.5932]], "relaxed_in": "r²SCAN+rVV10", "starting_structure": "a calculated one from the Alexandria database"}, "ground_state": {"method": "r²SCAN+rVV10", "program": "dft", "energy_above_hull_meV_per_atom": 113, "band_gap_eV": 0.0, "band_gap_with_spin_orbit_eV": 0.07, "magnetic_order": "antiferromagnetic"}, "notes_on_the_results": {"notes": ["The bands touch, cross or nearly do, so any gap is under 0.05 eV.", "The band edges aren't followed once the gap has closed, so how far the bands overlap or have crossed is unknown."]}, "run_times": {"this_property": ["HSE06 single point with band energies, 2 runs (24 atoms, 108 k-points, bands at 4 k-points, spin-polarised): 1.7 min each on 32 vCPUs (AMD EPYC).", "PBEsol+U single point, 6 runs (24 atoms, 16 k-points, spin-polarised): 9 to 20 s each on 4 vCPUs (AMD EPYC), summing to 84 s.", "PBEsol+U search for the lowest filling of the orbitals (24 atoms, 16 k-points, spin-polarised, light settings): 13 s on 4 vCPUs (AMD EPYC).", "Together these used 1.9 vCPU-hours."]}}